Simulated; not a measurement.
{"formula": "Pb(OH)I", "space_group": "Pnma", "property": "point defect", "of": {"defect": "I vacancy"}, "method": {"name": "HSE06 supercell at one k-point, with the atoms held where r²SCAN left them after a search in PBEsol, and corrected for its size", "program": "VASP 6.6.1, with our DFT code for the band gap and the permittivities, and pydefect 0.10.1 for the correction", "known_error": "Seven anion vacancies' levels were 0.5 eV from measured ones on average."}, "notes": ["Charges from +3 to −1 were calculated, in a supercell of 64 atoms whose images lie 11.6 Å apart. There, at one mean-value k-point, away from Γ, VASP relaxed 14 defect structures with PBEsol, and then, with r²SCAN, the best at each charge that the defect held. A relaxation stops, often at its first step in the second functional, once it is predicted to gain under 4 meV more in the first or 8 meV in the second, and that gain is counted. One that runs out of steps may have up to 50 meV left. The size correction (after Kumagai and Oba) uses a static permittivity of 16 to 40 by axis.", "In such a compound of Pb, HSE06's gap may be too wide as well as too narrow, and the levels' depths err with it.", "The remaining notes are on the crystal's structure and ground state.", "The gap in r²SCAN is typically 20 to 30% too narrow, by our tests.", "With spin–orbit coupling a gap in r²SCAN is usually too narrow, so it needn't be nearer the real one than the gap without."], "caution": "Some of these results are doubtful; see the notes after them.", "values": {"host_band_gap_eV": 3.68, "stable_charges": null, "transition_levels": [{"charges": "+1/-1", "above_valence_band_eV": null, "below_conduction_band_eV": null}]}, "structure": {"cell": {"a": 7.915, "b": 4.233, "c": 10.557}, "sites": [["Pb", "4c", 0.1803, 0.25, 0.0794], ["O", "4c", 0.3858, 0.25, 0.4656], ["H", "4c", 0.3146, 0.25, 0.3911], ["I", "4c", 0.4483, 0.25, 0.8189]], "relaxed_in": "r²SCAN", "starting_structure": "a measured one from the Crystallography Open Database"}, "ground_state": {"method": "r²SCAN", "program": "our DFT code", "energy_above_hull_meV_per_atom": 0, "magnetic_order": "none"}, "notes_on_the_results": {"notes": ["VASP then ran HSE06 on four of the defect's structures and on the perfect cell, with the atoms held. Those are the states that were stable in r²SCAN or might become so, and the hybrid hasn't tested any other charge. The valence-band top is the perfect cell's highest level, moved by r²SCAN's step from its k-point to the true top, and the gap of 3.7 eV is HSE06's by our DFT code. These values leave out spin–orbit coupling, which narrows the ground state's gap by 0.61 eV.", "As the Fermi level rises through the gap, the defect's charge seems to go from +1 to −1. (+1/−1) isn't settled: at a charge of 0, the study in r²SCAN, with self-interaction taken out, traps its electron, and the hybrid binds it less than that study does, and by under 0.6 eV if at all, on a structure from that study. Whatever that state's energy, the charges +1 and −1 cross 3.02 eV above the valence-band top and 0.66 eV below the conduction-band bottom, so the donor level is at least that deep. The charge of −1 may not be stable at all, since the state at a charge of 0 may lie lower.", "Counting from the valence-band top, the study from r²SCAN's energies, in the same gap, has (+1/0) at 2.87 eV; (0/−1) unsettled at 3.13 eV. That study's energy at a charge of 0 isn't plain r²SCAN's, whose self-interaction tends to spread a carrier. The trapped electron's energy is taken from its orbital, as calculated in the same structure without that carrier.", "At a charge of +1, its 4 nearest H (at first 3.06 to 3.59 Å away) move by under 0.05 Å on average, its 3 nearest Pb (at first 3.46 Å away) move about 0.2 Å outwards, and its 2 nearest O (at first 3.72 Å away) move about 0.05 Å inwards. At a charge of −1, its 4 nearest H (at first 3.06 to 3.59 Å away) move about 0.1 Å outwards, its 3 nearest Pb (at first 3.46 Å away) move by up to 0.1 Å outwards and 0.8 Å inwards, and its 2 nearest O (at first 3.72 Å away) move by under 0.05 Å on average.", "With self-interaction taken out, the study in r²SCAN traps an electron 0.82 eV from the conduction-band bottom, at a charge of 0. Methods can differ by half an eV or more on such a carrier, even on one structure.", "These further numbers aren't settled. A state at a charge of 0 isn't counted, since a carrier is bound less than in r²SCAN with its self-interaction taken out. If it is counted, then by HSE06's own states, at +1, 0 and −1, the metastable (+1/0) lies 0.44 eV below the conduction-band bottom."]}, "run_times": {"this_property": ["Our DFT code, r²SCAN single point, 2 runs (16 atoms): 9 s (36 k-points) and 16 s (120 k-points) on 4 vCPUs (AMD EPYC).", "Our DFT code, HSE06 single point with band energies (16 atoms, 20 k-points, bands at 7 k-points): 76 s on 16 vCPUs (Intel Xeon).", "Our DFT code, r²SCAN single point with band energies (16 atoms, 72 k-points, bands at 4 k-points): 9 s on 4 vCPUs (AMD EPYC).", "Our DFT code, r²SCAN DFPT Γ-point phonons, permittivity and Born charges with their ground state (16 atoms, 36 k-points, further k-points of its own for the field's response): 45 s on 16 vCPUs (AMD EPYC).", "Our DFT code, r²SCAN DFPT Γ-point phonons with their ground state (16 atoms, 120 k-points): 45 s on 16 vCPUs (AMD EPYC).", "pydefect, finite-size charge corrections, 21 runs: 2 to 4 s each on 4 vCPUs (AMD EPYC), summing to 50 s.", "Its runs, timed or not, include those on the perfect crystal, and the semilocal search for the defect's structures."]}}